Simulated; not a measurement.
{"formula": "Ba2ScTaS6", "space_group": "P2_1/c", "property": "electric field gradients and quadrupole couplings", "method": {"name": "r²SCAN", "program": "dft", "known_error": "In our tests on 74 crystals, 83 quadrupole couplings of various elements lay typically 10% from the measured ones, and within 25% four times in five, though small ones can be far off."}, "notes": ["The gradients are for atoms at rest. Vzz is the tensor's principal value of largest size. A coupling is the size of eQVzz/h, for the isotope's tabulated quadrupole moment Q (Stone, IAEA, INDC(NDS)-0833, 2021). A site's number counts its element's sites in the structure's order.", "Spin–orbit coupling is left out, which can move the gradients at and beside Ta. In our tests it moved some heavy elements' by next to nothing, and Bi's in Bi₂Se₃ by over half."], "caution": "Some of these results are doubtful; see the notes after them.", "values": {"sites": {"Ba": {"Vzz_1e21_V_per_m2": 3.78, "asymmetry": 0.85, "isotope": "137Ba", "quadrupole_coupling_size_MHz": 21.6, "highest_NQR_line_MHz": 12.0}, "Sc": {"Vzz_1e21_V_per_m2": 0.175, "asymmetry": 0.74, "Vzz_axis": "at 70° to its shortest bond (to S)", "isotope": "45Sc", "quadrupole_coupling_size_MHz": 0.93, "highest_NQR_line_MHz": 0.188}, "Ta": {"Vzz_1e21_V_per_m2": 1.26, "asymmetry": 0.54, "isotope": "181Ta", "quadrupole_coupling_size_MHz": 96.7, "highest_NQR_line_MHz": 20.1}, "S1": {"Vzz_1e21_V_per_m2": 3.02, "asymmetry": 0.27, "isotope": "33S", "quadrupole_coupling_size_MHz": 5.07, "highest_NQR_line_MHz": 2.56}, "S2": {"Vzz_1e21_V_per_m2": 3.01, "asymmetry": 0.55, "isotope": "33S", "quadrupole_coupling_size_MHz": 5.05, "highest_NQR_line_MHz": 2.65}, "S3": {"Vzz_1e21_V_per_m2": 3.22, "asymmetry": 0.53, "isotope": "33S", "quadrupole_coupling_size_MHz": 5.41, "highest_NQR_line_MHz": 2.83}}}, "structure": {"cell": {"a": 6.964, "b": 6.979, "c": 12.07, "beta": 125.14}, "sites": [["Ba", "4e", 0.2567, 0.0372, 0.7497], ["Sc", "2a", 0, 0, 0], ["Ta", "2d", 0.5, 0, 0.5], ["S", "4e", 0.2014, 0.0016, 0.2559], ["S", "4e", 0.2531, 0.712, 0.0289], ["S", "4e", 0.3163, 0.2224, 0.0278]], "relaxed_in": "r²SCAN", "starting_structure": "a calculated one from the Open Quantum Materials Database"}, "ground_state": {"method": "r²SCAN", "program": "dft", "energy_above_hull_meV_per_atom": 19, "magnetic_order": "none"}, "notes_on_the_results": {"notes": ["Where the asymmetry is near 1, Vzz's sign and axis say little.", "The remaining notes are on the crystal's structure and ground state.", "At its size, the gap in r²SCAN is typically 20 to 40% too narrow, by our tests, and can be under half the real one."]}, "run_times": {"this_property": ["r²SCAN single point with electric field gradients (20 atoms, 90 k-points): 9 s on 16 vCPUs (AMD EPYC)."]}}